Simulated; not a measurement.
{"formula": "Y2O3", "space_group": "Pbca", "property": "Bader charges", "method": {"name": "r²SCAN, with Bader's analysis of the density", "program": "our DFT code", "known_error": "In our tests on over 100 crystals, our DFT code's and VASP's mean charges of an element differed by 0.01 e in the median, and by about 0.3 e at most, in perchlorates, where our DFT code's match a calculation with all the electrons."}, "notes": ["A Bader charge is not an oxidation state: in a salt it's usually smaller, and in an alloy it also counts how the atoms share the space.", "Our own script averages the atoms' charges, and gives any maximum of the density on a bond between two like atoms of a non-metal or metalloid to those atoms.", "The remaining notes are on the crystal's structure and ground state.", "The gap in r²SCAN is typically 20 to 30% too narrow, by our tests."], "caution": "The crystal's structure or ground state is in some doubt; see the notes after the results.", "structure": {"cell": {"a": 5.775, "b": 5.945, "c": 16.665}, "sites": [["Y", "8c", 0.0022, 0.2079, 0.0705], ["Y", "8c", 0.0049, 0.2391, 0.8176], ["O", "8c", 0.1421, 0.6578, 0.5528], ["O", "8c", 0.1448, 0.1248, 0.2005], ["O", "8c", 0.2075, 0.5184, 0.875]], "relaxed_in": "r²SCAN", "starting_structure": "a calculated one from the Materials Project"}, "values": {"mean_charges_e": {"Y": 2.21, "O": -1.47}, "mean_basin_volumes_Å3": {"Y": 12.8, "O": 15.3}}, "ground_state": {"method": "r²SCAN", "program": "our DFT code", "energy_above_hull_meV_per_atom": 58, "magnetic_order": "none"}, "notes_on_the_results": {"notes": ["The remaining notes are on the crystal's structure and ground state.", "The crystal lies 58 meV per atom above another structure of this formula, a measured one (COD 1513300) in space group Ia-3."]}, "run_times": {"this_property": ["Our DFT code, r²SCAN single point with Bader charges (40 atoms, 80 k-points): 35 s on 16 vCPUs (Intel Xeon)."]}}